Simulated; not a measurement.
{"formula": "Co5Ni", "space_group": "Amm2", "property": "magnetocrystalline anisotropy and orbital moments", "method": {"name": "r²SCAN with spin–orbit coupling, in the projected form, by second variation, summed by tetrahedra", "program": "dft", "known_error": "On 20 ferromagnetic metals in our tests, given their measured structures and orders, it had the measured easy direction for 16 and the anisotropy constant within a factor of two for 10, but another order can reverse its sign. r²SCAN has no unique form for spins that can tilt. On 60 random magnets with small cells, in the DFT code but with smearing, older PAW data and coarser k-meshes, the spin–orbit part in its multicollinear form, which we trust less, differed from the projected form's by a median of 21%, and had the other sign for 6. In the projected form, second variation came within 10% of self-consistent runs for 56 of the 58 of those that had both."}, "notes": ["The anisotropy field is 2K/M, the magnetic hardness is √(K/μ₀M²), and the bound on the energy product is for a coercivity as large as that field.", "The anisotropy is for 0 K, and includes the dipolar energy. We haven't tested the orbital moments against measurements.", "An element's sites are numbered as they come in the structure.", "The remaining notes are on the crystal's structure and ground state.", "r²SCAN puts the magnetic metals Cr, Fe and Co too low in energy beside many of their compounds, so one that has been made can seem unstable, most of all where that element is among its competing phases.", "r²SCAN can give a metal moments that are too large, or that the real one lacks, and can choose the wrong order."], "values": {"anisotropy_constant_MJ_per_m3": 0.7, "anisotropy_energy_meV_per_magnetic_atom": 0.047, "easy_axis": "a", "hard_axis": "b", "direction_is_clear_of_the_k_point_error": true, "anisotropy_field_T": 1.0, "magnetic_hardness_parameter": 0.54, "bound_on_the_energy_product_kJ_per_m3": 611, "spin_magnetisation_T": 1.75, "orbital_moments_μB": {"spins along a": {"Co1": 0.085, "Co2": 0.083, "Co3": 0.084, "Co4": 0.09, "Co5": 0.085, "Ni": 0.047}, "spins along c": {"Co1": 0.083, "Co2": 0.077, "Co3": 0.081, "Co4": 0.082, "Co5": 0.082, "Ni": 0.041}}}, "structure": {"cell": {"a": 3.997, "b": 2.463, "c": 12.93}, "sites": [["Co", "2a", 0, 0, 0], ["Co", "2a", 0, 0, 0.3326], ["Co", "2a", 0, 0, 0.6658], ["Co", "2b", 0.5, 0, 0.1098], ["Co", "2b", 0.5, 0, 0.4421], ["Ni", "2b", 0.5, 0, 0.7767]], "relaxed_in": "r²SCAN", "starting_structure": "a calculated one from the Alexandria database"}, "ground_state": {"method": "r²SCAN", "program": "dft", "energy_above_hull_meV_per_atom": 25, "magnetic_order": "ferromagnetic"}, "notes_on_the_results": {"notes": ["Spin–orbit coupling is added to the collinear state by second variation. In r²SCAN the spin moments within atomic spheres are Co1 1.90, Co2 1.94, Co3 1.91, Co4 1.91, Co5 1.91, Ni 0.79 μB. The magnetic atoms are taken to be those of Co1, Co2, Co3, Co4, Co5 and Ni.", "The easiest direction is a. Spins along c cost 0.047 meV per magnetic atom more, and along b, the hardest, 0.056. The barrier between the first two is K = 0.70 MJ/m³, to within about 0.06 from the k-points and how they are summed.", "In meV per magnetic atom, the energy along c less that along a is made of +0.046 from spin–orbit coupling in second variation with smearing, −0.001 from removing the smearing and +0.001 from the dipolar fields between the atoms (without a sample's shape). Half the change in each element's spin–orbit energy is Co +0.024, Ni +0.021. That splits what two elements cause together equally between them, and would add up to the first part if second order were exact.", "Orbital moments are means over a site's atoms, projected on orthogonalised (Löwdin) atomic orbitals, in second variation, and positive where parallel to the atom's spin.", "The dipolar part is summed over the spin density of the run without spin–orbit coupling. It leaves out each atom's field on itself, taking an atom to be all the points that lie nearest to it.", "In its projected form, r²SCAN sees the spin density only along the direction that is being tested, so a tilt of the spins away from that direction has no exchange field.", "The finest k-mesh has 20,250 points. The directions' energies are summed on it by tetrahedra, which have no smearing but converge more slowly with the k-mesh. The density, the spin and orbital moments and the elements' shares have a Gaussian smearing of 0.1 eV. The PAW data and the cutoff, of 561 eV, are the defaults of the DFT code."]}, "run_times": {"this_property": ["r²SCAN single point (6 atoms, 750 k-points, spin-polarised): 1.7 min on 4 vCPUs (Intel Xeon).", "NumPy and SciPy, dipolar sum over the spin density: 6 s on 4 vCPUs (Intel Xeon).", "r²SCAN single point with force-theorem magnetic anisotropy, continued from the converged state, 2 runs (6 atoms, 750 k-points, spin-polarised): 16 min (6,000-point k-mesh for the non-self-consistent bands) and 44 min (20,250-point k-mesh for the non-self-consistent bands) on 4 vCPUs (Intel Xeon).", "Together these used 4.1 vCPU-hours."]}}